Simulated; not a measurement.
{"formula": "TiNb3", "space_group": "P4/mmm", "property": "magnetic ground state among collinear orders", "method": {"name": "r²SCAN", "program": "dft", "known_error": "On metals with no moment on V to Ni or in an f shell in our tests, it told rightly whether a magnet has a net moment or is an antiferromagnet in 4 of 7, gave moments to 7 of 18 that have no magnetic order, and made weak magnets' moments several times too large. Its competing phases and elements may have used any of our builds. Put on one zero, their energies agreed within 0.13 meV per atom in nine of ten, but about one magnetic run in fifty ended in another state."}, "notes": ["The moments are spins alone, and a site's is that within a sphere whose radius is about 0.4 of its atom's shortest bond.", "A label such as Nb1 counts that element's sites, in the structure's order.", "r²SCAN can give a metal moments that are too large, or that the real one lacks, and can choose the wrong order."], "caution": "Some of these results are doubtful; see the notes after them.", "structure": {"cell": {"a": 3.306, "c": 6.54}, "sites": [["Ti", "1a", 0, 0, 0], ["Nb", "1b", 0, 0, 0.5], ["Nb", "2h", 0.5, 0.5, 0.2557]], "relaxed_in": "r²SCAN", "starting_structure": "a calculated one from the Alexandria database"}, "values": {"magnetic_order": "antiferromagnetic", "kind_of_order_is_decided_in_this_method": true, "net_moment_μB_per_formula_unit": 0.0, "site_moments_μB": {"Ti": [0.69, -0.69], "Nb1": [0.08, -0.08]}, "list_of_orders": [{"order": "the ground state's order (spins opposed in all of the Ti–Ti pairs at 3.29 Å and none at 6.58 Å)", "energy_meV_per_magnetic_atom": -13.2}, {"order": "parallel spins (0.3 μB on Ti)", "energy_meV_per_magnetic_atom": -2.8}, {"order": "parallel spins (0.2 μB on Ti)", "energy_meV_per_magnetic_atom": -2.8}, {"order": "no moments", "energy_meV_per_magnetic_atom": 0}]}, "ground_state": {"method": "r²SCAN", "program": "dft", "energy_above_hull_meV_per_atom": 41}, "notes_on_the_results": {"notes": ["By their coarse meshes of k-points, the list's energies can be several meV off.", "Spins are opposed in all of the Ti–Ti pairs at 3.31 Å and in none at 4.68 Å. The spins form alternating (110) layers, 2.3 Å apart.", "This is the lowest state found from 12 collinear starts. The list's distances and energies, per Ti, are from rougher runs with fewer k-points, on the structure relaxed from parallel spins. With the two compared states relaxed and with the full k-points, this state lies 11.9 meV per Ti below the state without moments."]}}